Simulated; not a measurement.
{"material": "amorphous Ge₅₀Sn₁₂Te₃₈", "nominal_atomic_percent": {"Ge": 50.0, "Sn": 12.0, "Te": 38.0}, "how_its_cells_were_made": "A learned potential (a NEP) cooled 6 melts of about 100 atoms (starting temperature 1200 K) at 0.7 K/ps, under 0.3 GPa, and another, PET-MAD, annealed them. VASP, in r²SCAN+rVV10 without spin, then relaxed each glass's atoms and volume at 0 K. The melts were cooled under a load, which was chosen to bring six trial glasses near their measured densities. So fast a quench leaves more disorder than a real glass has, and the composition may really crystallise or unmix.", "cell": "Number 4 of 6. One cell's values scatter about the glass's.", "atoms_in_the_cell": {"Ge": 50, "Sn": 12, "Te": 38}, "structure": {"method": "A learned potential's quench, last relaxed in r²SCAN+rVV10 by our DFT code.", "cubic_cell_side_angstrom": 14.304, "positions_angstrom": {"Ge": [[12.65, 9.09, 1.14], [6.49, 10.41, 0.89], [10.83, 4.99, 13.09], [6.79, 8.18, 6.19], [2.41, 1.54, 9.8], [2.57, 10.91, 12.56], [1.66, 4.78, 11.63], [0.44, 8.8, 10.04], [2.41, 9.24, 1.88], [7.22, 14.04, 12.89], [0.1, 0.85, 1.17], [1.44, 7.31, 6.78], [7.84, 0.54, 2.31], [6.74, 6.8, 8.31], [8.62, 8.35, 9.37], [10.48, 6.58, 8.84], [13.79, 12.97, 11.34], [2.66, 5.81, 2.97], [1.06, 11.21, 10.67], [1.96, 0.63, 13.87], [9.86, 8.88, 13.37], [3.07, 12.73, 14.15], [13.77, 4.42, 3.9], [9.44, 14.04, 4.11], [7.57, 6.29, 1.09], [12.73, 3.52, 13.86], [3.36, 4.12, 4.58], [11.85, 10.48, 5.09], [12.12, 12.12, 13.03], [4.57, 7.9, 5.11], [11.67, 5.58, 10.79], [14.16, 3.06, 11.86], [8.6, 10.93, 13.96], [0.72, 6.56, 4.36], [2.48, 4.1, 9.39], [5.79, 7.99, 0.71], [14.12, 6.32, 10.67], [6.9, 4.27, 14.09], [3.6, 10.25, 7.96], [2.76, 12.23, 9.19], [3.49, 5.93, 6.22], [9.94, 6.72, 0.33], [5.84, 13.3, 2.48], [4.92, 7.83, 12.65], [0.85, 0.77, 11.64], [4.21, 7.7, 2.66], [4.58, 5.08, 8.24], [5.53, 12.49, 14.04], [9.23, 8.11, 3.31], [14.08, 3.35, 1.62]], "Sn": [[1.91, 0.49, 3.54], [5.36, 12.94, 9.66], [5.67, 2.76, 4.28], [10.93, 10.44, 9.19], [10.4, 2.25, 7.6], [7.03, 2.88, 9.79], [3.3, 3.01, 13.42], [9.5, 3.34, 3.14], [13.14, 12.97, 2.41], [12.68, 0.29, 6.21], [10.19, 0.19, 11.2], [12.22, 6.93, 6.68]], "Te": [[0.22, 5.21, 8.21], [8.79, 4.78, 7.84], [2.89, 9.89, 5.52], [1.91, 14.25, 7.77], [5.32, 2.68, 7.37], [6.95, 11.04, 3.37], [13.46, 9.54, 7.84], [7.97, 7.75, 11.9], [8.38, 0.43, 8.92], [2.93, 8.14, 9.37], [5.1, 10.87, 11.77], [12.04, 1.02, 14.07], [2.19, 8.5, 13.59], [9.93, 8.66, 5.84], [3.01, 11.78, 2.29], [8.42, 11.92, 11.47], [11.39, 6.63, 2.46], [7.64, 5.77, 3.68], [5.19, 5.13, 12.3], [10.43, 12.57, 6.2], [11.95, 9.51, 11.88], [11.67, 1.01, 3.46], [14.18, 11.33, 0.23], [9.16, 13.47, 0.45], [8.46, 1.82, 5.47], [10.97, 10.81, 2.5], [12.15, 13.26, 9.33], [5.63, 2.19, 0.81], [6.23, 10.0, 8.09], [4.65, 0.04, 4.7], [0.29, 12.73, 4.92], [0.11, 8.91, 3.27], [8.94, 3.18, 12.86], [1.68, 4.97, 0.73], [12.08, 3.01, 10.22], [1.08, 2.8, 5.34], [11.51, 4.26, 5.26], [4.7, 1.09, 11.15]]}}, "density": {"method": "The volume that VASP's r²SCAN+rVV10 gave after the learned potential's quench.", "known_error": "It was about 4% under the measured density in 32 chalcogenide glasses and films.", "g_per_cm3": 5.62}, "thermal_conductivity": {"method": "Calculated by the harmonic theory of Allen and Feldman, in r²SCAN+rVV10 without spin, by our plane-wave PAW DFT code. That relaxed the cell's atoms again at its volume, to 0.003 eV/Å, and found its force constants by perturbation theory, at 300 eV and Γ. They were interpolated to 4×4×4 wavevectors. The long-ranged forces of the Born charges are left out in this cell, where the filled and empty levels at that k-point, which may be a defect's, lie within 0.5 eV, and the levels there are smeared by 0.05 eV. A mode's diffusivity sums its couplings to the others by the heat flux, and we gave that sum's delta function a Gaussian's standard deviation of 0.36 meV, which is four spacings of the lower half of the modes. The modes have Bose–Einstein statistics, and the structure is frozen at every temperature. Anharmonicity, the long free paths of sound waves, any electrons' heat and a film's interfaces are left out.", "known_error": "It usually reads low, and it failed its check on changes. For about 35 chalcogenide glasses and films at room temperature, it gave a median of about 0.75 of the measured value, and 0.6 to 1.15 for eight in ten. Most bulk selenides read about 0.7, as did Ge₂Sb₂Te₅, the best-measured film, while one laboratory's films and two Te-rich glasses mostly read high. It followed the changes among bulk Ge–Ga–Se glasses, but among like tellurides it did worse than assuming none. Other temperatures are unchecked, and many such glasses soften or crystallise below 600 K.", "at_300_k_w_per_m_k": 0.184, "along_x_y_and_z_at_300_k_w_per_m_k": [0.2, 0.185, 0.166], "by_temperature_w_per_m_k": {"100 K": 0.168, "150 K": 0.177, "200 K": 0.181, "250 K": 0.183, "300 K": 0.184, "400 K": 0.185, "500 K": 0.185, "600 K": 0.186}}, "run_times": ["r²SCAN+rVV10 relaxation, perturbation theory and Allen–Feldman sums in our DFT code (100 atoms): 883 s on 16 vCPUs (AMD EPYC)."]}